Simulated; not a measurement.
{"formula": "DyTa7O19", "space_group": "P-6c2", "property": "effective masses", "method": {"name": "r²SCAN without spin–orbit coupling or phonons, as the bare bands' conductivity masses, averaged over each edge's carriers at 300 K", "program": "Our DFT code and BoltzTraP2 26.3.1"}, "notes": ["A carrier's mass is the harmonic mean over directions.", "The distance to the next band is the least at one k-point, among the states within 0.1 eV of the edge.", "Spin–orbit coupling on its heavy atoms can change the masses markedly.", "Real 4f levels, which are left out, can lie within the gap, and then take the place of a band edge.", "The remaining notes are on the crystal's structure and ground state.", "Dy is calculated as trivalent, with its 4f electrons held in the core, so their moment and levels are left out. Its PAW file is pslibrary's, regenerated with an added f projector that was set by agreement with VASP.", "The gap in r²SCAN is usually too narrow, but the 4f levels that are left out, above all Pr's and Tb's, can really lie inside a wide gap, and make the real one narrower still.", "With spin–orbit coupling a gap in r²SCAN is usually too narrow, so it needn't be nearer the real one than the gap without.", "The ground state's values with spin–orbit coupling are our DFT code's without it, plus the changes that VASP finds in r²SCAN, since our DFT code can't add it with our PAW files that hold 4f electrons in the core."], "caution": "Some of these results are doubtful; see the notes after them.", "structure": {"cell": {"a": 6.21, "c": 19.89}, "sites": [["Dy", "2a", 0, 0, 0], ["Ta", "2c", "1/3", "2/3", 0], ["Ta", "12l", 0.0268, 0.3333, 0.1557], ["O", "4g", 0, 0, 0.1309], ["O", "4h", "1/3", "2/3", 0.1663], ["O", "6k", 0.0448, 0.2897, 0.25], ["O", "12l", 0.0963, 0.3776, 0.0558], ["O", "12l", 0.4204, 0.0869, 0.6533]], "relaxed_in": "r²SCAN", "starting_structure": "a calculated one from the Materials Project"}, "values": {"electron_mass_mₑ": 3.0, "electron_masses_by_direction_mₑ": {"in the ab plane": 6.7, "along c": 1.4}, "electron_density_of_states_mass_mₑ": 8.0, "effective_density_of_conduction_states_at_300_K_per_cm3": 5.6e+20, "conduction_bottom_at": "K", "distance_to_the_next_conduction_band_eV": 0.0, "hole_mass_mₑ": 8.7, "hole_masses_by_direction_mₑ": {"in the ab plane": 8.0, "along c": 11}, "hole_density_of_states_mass_mₑ": 11, "effective_density_of_valence_states_at_300_K_per_cm3": 9e+20, "valence_top_at": "K", "distance_to_the_next_valence_band_eV": 0.0}, "ground_state": {"method": "r²SCAN", "program": "our DFT code", "energy_above_hull_meV_per_atom": 0, "magnetic_order_without_4f_moments": "none"}, "notes_on_the_results": {"notes": ["The remaining notes are on the crystal's structure and ground state.", "The ground state's band edges weren't searched for again with spin–orbit coupling, so its gap with that may be too wide."], "on_the_method": {"known_error": "We have no test on bands as narrow as its electrons' and holes', whose masses depend strongly on the functional, and whose real carriers often hop as small polarons."}}, "run_times": {"this_property": ["Our DFT code, r²SCAN single point with band energies, 7 runs (54 atoms, 32 k-points): from 13 s (bands at 1 k-point) to 6.8 min (bands at 320 k-points) on 16 vCPUs (AMD EPYC), summing to 15 min.", "BoltzTraP2, band interpolation and Boltzmann transport (54 atoms, 22 bands, 155 irreducible k-points): 29 s on 4 vCPUs (AMD EPYC).", "Together these used 4.0 vCPU-hours."]}}